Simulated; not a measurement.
{"formula": "LaScIn", "space_group": "P4/nmm", "property": "optical response and colour of a metal", "method": {"name": "r²SCAN", "program": "dft", "known_error": "In our tests on 21 metals, its reflectance near 633 nm missed the measured one by 4 percentage points in the median, but by 19 to 28 in copper, TiN and AuAl₂, and in an earlier test by 38 in VN."}, "notes": ["The spectrum is that of independent particles, without local fields or spin–orbit coupling. The free electrons' damping isn't calculated, but taken as 0.1 eV. The transitions between bands are smeared by 0.1 eV, and their lifetimes, which would smooth peaks and dips, are left out.", "A reflectance is a flat surface's at normal incidence, and the colour is that of its mirror reflection in daylight. They and ε are means over polarisations. The film is free-standing and has that mean ε, and the sunlight is AM1.5G. The sphere is far smaller than the wavelength, and a value for a range is a mean over photon energy. The dip is the lowest clear local minimum from 390 to 750 nm, and its place is only rough.", "These are the figures of the magnetic order that is given, and can change much with that order. The plasma energy and colour can be far off if the moments are false. r²SCAN misplaces the f levels of La, so the transitions from or to them are unreliable.", "The lowest plasmon is taken as the first energy at which ε₁ rises through zero with an ε₂ under 2, or under 5 if that zero is sharp. The strongest peak of energy loss can lie far higher. Over 8 eV ε₁ often grazes zero, so the plasmon can be many eV wide, and another zero could have counted. Its energy hasn't been tested against measurement.", "The remaining notes are on the crystal's structure and ground state.", "r²SCAN can give a metal moments that are too large, or that the real one lacks, and can choose the wrong order."], "structure": {"origin_choice": 2, "cell": {"a": 4.77, "c": 7.949}, "sites": [["La", "2c", 0.25, 0.25, 0.3452], ["Sc", "2a", 0.75, 0.25, 0], ["In", "2c", 0.25, 0.25, 0.7678]], "relaxed_in": "r²SCAN", "starting_structure": "a calculated one from the Alexandria database"}, "values": {"unscreened_plasma_energy_of_free_electrons_eV": 1.77, "least_unscreened_plasma_energy_over_polarisations_eV": 1.72, "polarisation_of_plasmon_and_onset": "none, as they are those of the mean ε", "lowest_plasmon_eV": 11.89, "interband_onset_eV": null, "reflectance_percent": {"450 nm": 51, "550 nm": 48, "633 nm": 55, "650 nm": 55}, "permittivity_at_633_nm": {"ε1": -2.4, "ε2": 19}, "dip_in_reflectance": {"wavelength_nm": 520, "reflectance_percent": 46}, "interband_ε2": {"0.5 eV": 34, "0.75 eV": 28, "1 eV": 30, "1.25 eV": 31, "1.5 eV": 23, "2 eV": 18, "3 eV": 9.2, "5 eV": 5.4}, "plasmonic_quality_−ε1/ε2_at_633_nm": 0.12, "colour_CIELAB": {"L*": 76, "a*": 6, "b*": 1, "C*": 6}, "sunlight_absorbed_by_an_opaque_piece_percent": 47, "daylight_through_a_10_nm_film_percent": 31, "width_of_hyperbolic_range_eV": 0.0, "absorption_of_a_small_sphere_in_water_um2_per_um3": {"400 to 700 nm": 20, "700 to 1350 nm": 5.2}, "mean_interband_ε2_from_800_to_2500_nm": 28}, "ground_state": {"method": "r²SCAN", "program": "dft", "energy_above_hull_meV_per_atom": 6, "magnetic_order": "ferromagnetic"}, "notes_on_the_results": {"notes": ["The free electrons' plasma energy is 1.77 eV (1.7 across c and 1.9 along c). The mean ε₁ first rises through zero at 0.23 eV, but with an ε₂ of 66 that is too damped to count as a plasmon. The lowest zero that is sharp, or has little loss, is the plasmon at 11.89 eV.", "Up to 8 eV, the mean ε₂ of the transitions between bands has local peaks of 9.3 at 4.0 eV and 7.4 at 6.1 eV. It is already over 1 at 0.3 eV, the lowest energy that is looked at, so no onset is given. A clear window, in which it stays under 1 just above the plasmon, is looked for only where the plasmon lies under 5 eV.", "At 633 nm, by axis, ε is 0.99 + 18i across c and −9.1 + 22i along c. Depending on the polarisation, it reflects 51% across c and 64% along c, a contrast of 13 points.", "Between 0.5 and 5 eV, a small sphere of it in water absorbs with its most prominent peak at 3.56 eV, where its cross-section for each volume is 54 μm² per μm³ and ε is −2.6 + 5.3i for the polarisation that absorbs most. By 5 eV that cross-section has risen further, to 68. The sphere's plasmon needs ε₁ near −3.5 and a small ε₂.", "From 1.26 eV to 2.03 eV, ε₁ is negative for one polarisation and positive for another, and that is the widest of several such stretches. But to count as hyperbolic it has to be larger in size than ε₂ in both, and no such range is 0.05 eV wide. Within that stretch it comes nearest at 1.40 eV, where ε is 5.3 + 22i across c and −6.0 + 31i along c."]}, "run_times": {"this_property": ["r²SCAN single point with independent-particle optics (6 atoms, 512 k-points, 122 bands, k·p interpolation between the k-points, spin-polarised): 2.8 min on 4 vCPUs (AMD EPYC)."]}}